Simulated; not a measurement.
{"series": "XPS lines: N at the O vacancy of amorphous InGaZn₄O₇ in a stack of amorphous Al₂O₃ on amorphous InGaZn₄O₇, by its depth at interface 1, amorphous InGaZn₄O₇ under amorphous Al₂O₃", "what_changes": "its depth, and with it the local bonds and strain, which differ from site to site. The atom with the hole differs too, as each member says", "about": "These values are gathered from the members' own records, and the series may have further members that aren't given here. A pair of members is compared in the methods that have both. The methods disagree on it if two put it in opposite orders, each by more than any stated margin, and it's otherwise too close to tell if one is within that margin. Signs are counted likewise. A percentage is null where the mean size is within the margin. Agreement between methods doesn't show that they're right.", "quantities": [{"quantity": "the added atom's N 1s binding energy from the valence edge of amorphous InGaZn₄O₇, in eV, with the defect in charge −1", "methods_and_checks": ["XPS binding energies by ΔSCF in VASP 6.6.1, with plane waves to 420 eV and PAW potentials, in the screened hybrid HSE06, the meta-GGA r²SCAN and the GGA PBEsol, each self-consistent. A binding energy is the total energy with one core electron taken from one atom, less the ground state's, with the atoms held. The valence electrons relax about the hole. The hole is spherical and has no spin, and the other core electrons are frozen, so there are no multiplets, spin–orbit splittings, satellites or widths. The structures were relaxed beforehand in our DFT code's HSE06. The runs have the one k-point (¼, ¼, ¼). The electron leaves the cell, and the hole's periodic images are removed by this study's own solution of Komsa and Pasquarello's model, with the layers' calculated optical permittivities. That leaves a lone hole at its nearest interface, with the thick layer on each side going on for ever, and with any layer of under 8.5 Å between them as it is. No layer has free carriers. The defect has the lowest form that a search found near its site, from starts that were built by rule or proposed by learned potentials. It's named as it was built, and its bonds show what it became. Only a few of the added and near atoms have a hole. Most near ones were picked for a bond to an added atom or for the largest change of their potential in our DFT code, so they aren't typical. Each charge has the spin that a search for lower electronic states found in our DFT code, and keeps it with the hole. Of the charges that stayed at the defect, those given are up to three that HSE06 has lowest as the Fermi level crosses the upper half of the gap of amorphous InGaZn₄O₇, with the one at its top, and the neutral one of a bare O vacancy. None under −4 was tried, and those over +4 only for some impurities and added protons. The defect's own images are removed by that model too, with static permittivities, and its cell is lined up with the clean stack at the far atoms. Each binding energy is calculated as a difference from the same line in a gas, and put on an absolute scale by the measured N 1s at 405.56 eV in NH₃ (as given in Huang, J. Chem. Theory Comput., 20, 7990, 2024). A shift uses no measured value. The valence edge of amorphous InGaZn₄O₇ is its bulk's, at the layer's middle in the clean stack, in each functional's own bands, and a crystal's includes spin–orbit coupling. Its distance from this cell's last filled level is our DFT code's, with r²SCAN's for PBEsol. A measurement from the Fermi level is higher by that level's height over the edge. Against measurements, this study's HSE06 values (r²SCAN's at metals) were off on average by 0.32 eV (28.4%) in 55 shifts of atoms at interfaces or defects (with the right sign in 50 of the 51 of 0.3 eV or more), 0.33 eV (12.1%) in 16 shifts between layers (with the right sign in 16 of the 16 of 0.3 eV or more) and 0.42 eV (42% of a typical shift of 1 eV) in 38 lines counted from another element's or from a metal's Fermi level. Our marks are 25% with nine right signs in ten for each of the first two groups, and 0.5 eV for the third. By those, the first misses. Without GeO₂'s values, whose miss led us to change Ge's PAW file, the first group was 0.29 eV (26.6%) off, and the first misses. 49 more measured values have no calculated one. A measured peak's assignment to a bonding is itself often inferred, and some were measured on another shell, as Ga's and Ge's 3d. As a test of the frozen core, HSE06's shifts between gas molecules were set against all-electron ΔSCF in PySCF: N 1s was, on average over 5 shifts, 0.07 eV (2%) off. Each value is one atom's, in one small model, and atoms of one bonding differ by a few tenths of an eV in a glass. The core is frozen but for the hole."], "members": [{"member": "a vacancy of O, with N (built at O248), 0.9 Å into the amorphous InGaZn₄O₇ from interface 1: N274, added, with bonds to two Ga, one Al and one Zn", "HSE06": 393.96, "r²SCAN": 394.7, "PBEsol": 395.18}, {"member": "a vacancy of O, with N (built at O123), 2.1 Å into the amorphous InGaZn₄O₇ from interface 1: N274, added, with bonds to four Zn", "HSE06": 392.91, "r²SCAN": 393.76, "PBEsol": 394.4}], "agreement": {"margin": 0.1, "all methods": {"on_each_member's_sign": {"agree": 2, "disagree": 0}, "on_each_pair's_order": {"agree": 1, "disagree": 0}}, "r²SCAN against HSE06": {"on_each_member's_sign": {"agree": 2, "disagree": 0}, "on_each_pair's_order": {"agree": 1, "disagree": 0}, "mean_difference": 0.795, "mean_absolute_difference_as_percent_of_the_mean_size": 0.2, "mean_absolute_difference_in_changes_between_members_as_percent_of_their_mean_size": 10.5}, "PBEsol against HSE06": {"on_each_member's_sign": {"agree": 2, "disagree": 0}, "on_each_pair's_order": {"agree": 1, "disagree": 0}, "mean_difference": 1.35, "mean_absolute_difference_as_percent_of_the_mean_size": 0.3, "mean_absolute_difference_in_changes_between_members_as_percent_of_their_mean_size": 25.7}}}, {"quantity": "the change that the defect makes in an atom's O 1s binding energy, in eV, with the defect in charge −1", "methods_and_checks": ["XPS binding energies by ΔSCF in VASP 6.6.1, with plane waves to 420 eV and PAW potentials, in the screened hybrid HSE06, the meta-GGA r²SCAN and the GGA PBEsol, each self-consistent. A binding energy is the total energy with one core electron taken from one atom, less the ground state's, with the atoms held. The valence electrons relax about the hole. The hole is spherical and has no spin, and the other core electrons are frozen, so there are no multiplets, spin–orbit splittings, satellites or widths. The structures were relaxed beforehand in our DFT code's HSE06. The runs have the one k-point (¼, ¼, ¼). The electron leaves the cell, and the hole's periodic images are removed by this study's own solution of Komsa and Pasquarello's model, with the layers' calculated optical permittivities. That leaves a lone hole at its nearest interface, with the thick layer on each side going on for ever, and with any layer of under 8.5 Å between them as it is. No layer has free carriers. The defect has the lowest form that a search found near its site, from starts that were built by rule or proposed by learned potentials. It's named as it was built, and its bonds show what it became. Only a few of the added and near atoms have a hole. Most near ones were picked for a bond to an added atom or for the largest change of their potential in our DFT code, so they aren't typical. Each charge has the spin that a search for lower electronic states found in our DFT code, and keeps it with the hole. Of the charges that stayed at the defect, those given are up to three that HSE06 has lowest as the Fermi level crosses the upper half of the gap of amorphous InGaZn₄O₇, with the one at its top, and the neutral one of a bare O vacancy. None under −4 was tried, and those over +4 only for some impurities and added protons. The defect's own images are removed by that model too, with static permittivities, and its cell is lined up with the clean stack at the far atoms. Each binding energy is calculated as a difference from the same line in a gas, and put on an absolute scale by the measured O 1s at 539.9 eV in H₂O (as given in Huang, J. Chem. Theory Comput., 20, 7990, 2024). A shift uses no measured value. The valence edge of amorphous InGaZn₄O₇ is its bulk's, at the layer's middle in the clean stack, in each functional's own bands, and a crystal's includes spin–orbit coupling. Its distance from this cell's last filled level is our DFT code's, with r²SCAN's for PBEsol. A measurement from the Fermi level is higher by that level's height over the edge. Against measurements, this study's HSE06 values (r²SCAN's at metals) were off on average by 0.32 eV (28.4%) in 55 shifts of atoms at interfaces or defects (with the right sign in 50 of the 51 of 0.3 eV or more), 0.33 eV (12.1%) in 16 shifts between layers (with the right sign in 16 of the 16 of 0.3 eV or more) and 0.42 eV (42% of a typical shift of 1 eV) in 38 lines counted from another element's or from a metal's Fermi level. Our marks are 25% with nine right signs in ten for each of the first two groups, and 0.5 eV for the third. By those, the first misses. Without GeO₂'s values, whose miss led us to change Ge's PAW file, the first group was 0.29 eV (26.6%) off, and the first misses. 49 more measured values have no calculated one. A measured peak's assignment to a bonding is itself often inferred, and some were measured on another shell, as Ga's and Ge's 3d. Of the shifts in the first two groups, O's 12 were 0.50 eV (32.1%) off. As a test of the frozen core, HSE06's shifts between gas molecules were set against all-electron ΔSCF in PySCF: O 1s was, on average over 15 shifts, 0.02 eV (1%) off. Each value is one atom's, in one small model, and atoms of one bonding differ by a few tenths of an eV in a glass. The core is frozen but for the hole."], "members": [{"member": "a vacancy of O, with N (built at O248), 0.9 Å into the amorphous InGaZn₄O₇ from interface 1: O215, 2.8 Å from the defect's centre, with bonds to two Zn, one Al and one Ga", "HSE06": -0.99, "r²SCAN": -0.95, "PBEsol": -0.91}, {"member": "a vacancy of O, with N (built at O123), 2.1 Å into the amorphous InGaZn₄O₇ from interface 1: O122, 2.9 Å from the defect's centre, with bonds to three Zn and one In", "HSE06": -0.71, "r²SCAN": -0.68, "PBEsol": -0.63}], "agreement": {"margin": 0.1, "all methods": {"on_each_member's_sign": {"agree": 2, "disagree": 0}, "on_each_pair's_order": {"agree": 1, "disagree": 0}}, "r²SCAN against HSE06": {"on_each_member's_sign": {"agree": 2, "disagree": 0}, "on_each_pair's_order": {"agree": 1, "disagree": 0}, "mean_difference": 0.035, "mean_absolute_difference_as_percent_of_the_mean_size": 4.1, "mean_absolute_difference_in_changes_between_members_as_percent_of_their_mean_size": 3.6}, "PBEsol against HSE06": {"on_each_member's_sign": {"agree": 2, "disagree": 0}, "on_each_pair's_order": {"agree": 1, "disagree": 0}, "mean_difference": 0.08, "mean_absolute_difference_as_percent_of_the_mean_size": 9.4, "mean_absolute_difference_in_changes_between_members_as_percent_of_their_mean_size": 0.0}}}]}